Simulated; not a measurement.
{"formula": "ErO(OH)", "space_group": "P2_1/m", "property": "surface energy and band edges", "of": {"face": "(1 0 -1)", "termination": "H, with O at 0.46 Å beneath it as cut"}, "method": {"name": "r²SCAN on a slab, with HSE06 for the band edges that are marked so", "program": "our DFT code", "known_error": "In our tests on ten faces, ionisation energies were on average 0.4 eV off in HSE06 and 0.8 in r²SCAN, and up to 1.1 and 1.7 too low (MgO), and seven faces' affinities 0.3 and 0.4 eV off on average, and up to 0.9 and 1.2; the surface energy is untested."}, "notes": ["The band edges are the crystal's own, and leave out the face's states in the gap.", "The cut breaks 9.3 Er–O (2.24 Å) bonds per nm², for the two new faces together.", "The band edges leave out the 4f levels of Er, which may really lie in the gap and set the ionisation energy or the affinity.", "The slab is bare and stoichiometric. A learned potential (PET-OMat) chose its cut and starting positions, from which r²SCAN relaxed it, with its middle held. A reconstruction may have been missed.", "The remaining notes are on the crystal's structure and ground state.", "Er is calculated as trivalent, with its 4f electrons held in the core, so their moment and levels are left out. Its PAW file is pslibrary's, regenerated with an added f projector that was set by agreement with VASP.", "The gap in r²SCAN is usually too narrow, but the 4f levels that are left out, above all Pr's and Tb's, can really lie inside a wide gap, and make the real one narrower still."], "caution": "Some of these results are doubtful; see the notes after them.", "structure": {"cell": {"a": 4.26, "b": 3.579, "c": 5.88, "beta": 109.17}, "sites": [["Er", "2e", 0.1671, 0.25, 0.3112], ["O", "2e", 0.7332, 0.25, 0.4478], ["O", "2e", 0.7504, 0.25, 0.9378], ["H", "2e", 0.5176, 0.25, 0.9195]], "relaxed_in": "r²SCAN", "starting_structure": "a calculated one from the Materials Project", "slab": {"atoms": 40, "thickness_A": 19.6, "surface_cell": {"a": 3.58, "b": 6.02, "gamma": 90.0}}}, "values": {"surface_energy_J_per_m2": 0.77, "ionisation_energy_eV": 5.82, "electron_affinity_eV": 1.12, "ionisation_energy_hse06_eV": 6.5, "electron_affinity_hse06_eV": 0.78, "gap_at_face_eV": 4.6, "empty_surface_states_below_conduction_bottom_eV": 0.11, "tensile_surface_stress_averaged_over_directions_N_per_m": 1.4, "outer_atoms_move_out_from_slab_middle_A": {"H": 0.09}}, "ground_state": {"method": "r²SCAN", "program": "our DFT code", "energy_above_hull_meV_per_atom": 0, "magnetic_order_without_4f_moments": "none"}, "notes_on_the_results": {"notes": ["The lowest of the face's empty states lies only 1.22 eV under the vacuum level, and so may reach well outside the face."]}, "run_times": {"this_property": ["The learned potential PET-OMat, first guess at the structure, which DFT may not use (8 atoms): 9 s on 4 vCPUs (AMD EPYC).", "The learned potential PET-OMat, screening and relaxations of candidate slabs, 3 runs (at most 128 atoms): from 42 s (1 face) to 2.4 min (12 faces) on 16 vCPUs (AMD EPYC), summing to 4.2 min.", "Our DFT code, r²SCAN relaxation in a fixed cell, 6 runs (cell with vacuum): from 7 s (24 atoms, 15 k-points, 5 steps) to 17 s (40 atoms, 15 k-points, 5 steps) on 16 vCPUs (Intel Xeon), summing to 69 s.", "Our DFT code, r²SCAN single point, 9 runs: from 5 s (8 atoms, 150 k-points) to 28 s (24 atoms, 24 k-points, cell with vacuum) on 4 vCPUs (Intel Xeon), summing to 2.3 min.", "Our DFT code, r²SCAN single point, 3 runs (cell with vacuum): from 9 s to 16 s (both of those: 40 atoms, 24 k-points) on 16 vCPUs, summing to 38 s.", "Our DFT code, r²SCAN single point with band energies, 3 runs (cell with vacuum): from 10 s (32 atoms, 30 k-points, bands at 44 k-points) to 23 s (40 atoms, 24 k-points, bands at 28 k-points) on 16 vCPUs, summing to 56 s.", "Our DFT code, r²SCAN single point with band energies, 2 runs (8 atoms, 80 k-points, bands at 1 k-point): 6 s each on 4 vCPUs (Intel Xeon).", "Our DFT code, HSE06 single point with band energies (8 atoms, 80 k-points, bands at 2 k-points): 22 s on 16 vCPUs (AMD EPYC).", "Our DFT code, HSE06 single point, 3 runs (24 atoms, cell with vacuum): from 78 s (8 k-points) to 1.8 min (12 k-points) on 16 vCPUs (Intel Xeon), summing to 4.4 min.", "Together these used 3.3 vCPU-hours.", "These runs were for 3 cuts of its faces together."]}}